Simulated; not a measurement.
{"material": "amorphous SiO₂/largely crystalline HfO₂ with an oxide layer of 75% Ca and 25% Sn", "family": "dipole layers between amorphous silica and largely crystalline hafnia", "design": {"dopant": "Sn", "codopant": "Ca", "share": 75}, "added_cations_1e14_per_cm2": {"Ca": 5.44, "Sn": 1.81}, "method": "Learned potentials made this structure. NEP89 quenched the two films, and PET-MAD relaxed them, and then, with every mass set to 25 u, melted the middle of the stack at 5000 K, held it at 3200 K for 4.5 ps, cooled it to 1400 K in 9 ps and then to 100 K, and relaxed it. r²SCAN at 500 eV (PAW, Γ point, dipole correction) then relaxed it for up to 12 steps, towards 0.12 eV/Å. Atoms tagged 0 stayed where the potentials put them, and those tagged 2 moved as one body. The undoped stacks' and crystalline oxides' values were calculated beforehand in the DFT code, with the same PAW files. A threshold shift is the vacuum step of a blank, which is the same stack with a layer of HfO₂, less this stack's.", "check_against_measurements": "This method missed its check: for six elements, differences between mean shifts were 0.32 V off, where 0.25 was allowed and predicting no change gives 0.44. That supports a large change's direction, and not its size. The other quantities are unchecked. No measured shift was compared for Ca. No measured shift was compared for Sn.", "limits": "There is no silicon channel, gate metal or fixed charge, and the layer was put at the interface by hand. The potentials have no explicit long-range electrostatics. PET-MAD's energies favour large dipoles more than r²SCAN's do, so it probably exaggerates differences between layers. The slab's free faces can set its gap. The melt's height is fixed by an assumed volume for each oxide, which the added thickness mostly repeats.", "note": "This is one small glass. Its step scatters from glass to glass by 0.6 to 1.2 V, depending on the layer, so only the mean of many is a prediction. A state's shares are as the DFT code divides it among the atoms, and another division would give other shares.", "zero_of_the_shifts": "The blank only adds HfO₂ to HfO₂, which should shift nothing, yet its vacuum step lies 0.26 ± 0.05 V from that of the stack with no layer, for an unknown cause. So the zero of these shifts is unsure by about that much, and those from the blank were mostly more negative than the measured ones.", "threshold_shift_of_all_cells_V": {"mean": -0.666, "standard_error": 0.08, "cells": 123, "mean_from_the_stack_with_no_layer": -0.394}, "r2SCAN": {"vacuum_step_hafnia_less_silica_eV": -1.367, "slab_gap_eV": 3.467, "highest_filled_state_shares": {"Si": 0.0, "O": 0.95, "Hf": 0.04, "Ca": 0.01, "Sn": 0.0}, "lowest_empty_state_shares": {"Si": 0.0, "O": 0.49, "Hf": 0.24, "Ca": 0.01, "Sn": 0.25}, "threshold_shift_V": -0.238, "largest_force_left_eV_per_angstrom": 0.096, "dopants": {"Ca": {"effective_coordination_number": 4.84, "oxygen_bond_angstrom": 2.317, "share_of_its_oxygens_on_Si": 0.52, "share_of_its_oxygens_on_Hf": 0.68}, "Sn": {"effective_coordination_number": 5.35, "oxygen_bond_angstrom": 2.038, "share_of_its_oxygens_on_Si": 0.36, "share_of_its_oxygens_on_Hf": 0.64}}, "Si_O_Si_bridges": 40, "oxygens_on_one_Si": 16, "O_O_bonds": 0}, "structure_from_the_learned_potentials": {"cell_angstrom": [10.5, 10.5, 29.0], "elements": "Si Si O O Si O O Si O Si Si Si O O O O Si Si O O O O Si O O O O O Si O Si O O O O O Si O Si O Si O O O O O O O O O Si O Si Si Si Si O Si O O O O O Si Si O O O O O O Si O Hf O Hf O O O O O O O O O Hf O Hf Hf O O O O O O Hf Hf O Hf Hf O O O O O O Hf Hf O Hf Hf Hf O O Hf O Hf O O Hf O Hf O O Hf Hf O Hf O O O O O O Hf O O O O Hf O Hf O O O Ca Ca O O Sn Ca O Sn O Ca O Ca O O Ca O O", "tags": "011000010001101000101101010110100101011010111000000101110001111011010101222121111121211212211212111121122221112122212222222212112221112211221111111111111111111111", "positions_angstrom": [[4.136, 7.156, 6.418], [9.198, 7.956, 13.691], [8.003, 3.318, 11.386], [8.192, 3.64, 8.736], [0.783, 10.255, 6.07], [3.46, 0.611, 9.102], [5.888, 6.121, 8.636], [3.766, 8.201, 11.654], [10.328, 5.417, 8.014], [1.398, 2.364, 6.563], [1.23, 7.497, 5.989], [4.779, 9.688, 14.092], [9.677, 7.165, 12.298], [1.045, 3.868, 6.139], [3.477, 5.376, 10.604], [9.166, 0.664, 8.935], [3.33, 0.616, 7.494], [4.938, 7.411, 9.033], [5.794, 0.413, 14.002], [4.761, 0.127, 6.955], [5.781, 4.102, 10.533], [9.394, 2.281, 17.84], [5.347, 4.935, 7.614], [3.014, 9.371, 10.906], [4.253, 4.158, 8.523], [7.484, 5.987, 11.399], [7.31, 9.97, 7.17], [1.306, 6.546, 10.012], [9.037, 6.451, 10.994], [4.71, 5.647, 6.298], [9.03, 3.614, 10.166], [0.608, 2.029, 7.944], [0.932, 1.259, 5.434], [1.017, 0.212, 9.833], [3.703, 7.352, 7.976], [1.529, 4.753, 12.19], [5.804, 9.42, 7.239], [3.31, 2.668, 14.186], [10.344, 3.123, 14.846], [8.168, 1.87, 6.789], [0.051, 1.347, 9.28], [9.794, 10.191, 6.666], [9.387, 7.078, 15.061], [3.481, 2.849, 10.848], [2.657, 7.16, 12.219], [0.265, 6.257, 5.545], [1.03, 7.616, 7.618], [5.348, 8.243, 6.171], [2.071, 10.156, 7.088], [5.714, 8.797, 8.742], [7.937, 3.423, 7.162], [10.253, 2.554, 10.305], [8.584, 0.428, 7.413], [2.522, 0.316, 10.43], [4.237, 4.061, 10.127], [2.128, 5.928, 11.263], [6.418, 3.913, 6.986], [10.377, 4.962, 6.452], [2.784, 7.264, 5.561], [4.752, 7.469, 10.62], [9.408, 4.39, 14.713], [9.69, 5.021, 10.585], [9.304, 1.874, 15.308], [0.256, 6.779, 8.783], [6.857, 4.435, 11.667], [4.803, 8.634, 12.819], [2.973, 2.084, 6.865], [9.41, 7.311, 9.613], [0.846, 8.879, 5.218], [0.919, 3.402, 16.103], [8.918, 4.305, 6.207], [8.319, 2.206, 16.57], [3.554, 0.348, 23.718], [10.174, 7.346, 22.254], [6.04, 2.097, 21.954], [8.4, 5.718, 19.587], [6.038, 5.596, 21.961], [4.634, 7.41, 20.163], [1.763, 0.633, 16.153], [7.414, 3.797, 19.573], [4.505, 9.174, 18.027], [7.412, 7.389, 19.818], [0.789, 9.095, 21.962], [9.883, 8.821, 18.139], [0.787, 5.597, 21.967], [3.238, 9.681, 16.386], [4.64, 5.654, 18.079], [2.261, 2.097, 23.346], [8.535, 2.082, 19.77], [8.803, 3.845, 23.723], [8.764, 2.102, 21.758], [0.615, 2.472, 13.593], [7.312, 5.654, 17.864], [3.517, 2.104, 21.762], [9.861, 0.44, 20.09], [10.174, 3.846, 22.251], [3.646, 1.965, 19.648], [7.215, 9.197, 17.802], [2.935, 2.41, 16.188], [8.423, 9.08, 19.507], [6.039, 9.096, 21.959], [7.374, 0.477, 19.578], [10.122, 3.749, 19.973], [3.515, 9.094, 21.765], [3.552, 3.846, 23.72], [8.761, 5.595, 21.766], [2.26, 5.595, 23.351], [5.902, 0.224, 18.139], [6.217, 4.419, 13.117], [3.327, 9.087, 19.679], [2.26, 9.095, 23.349], [0.576, 3.938, 18.183], [8.803, 0.349, 23.713], [8.801, 7.346, 23.724], [7.509, 9.095, 23.347], [2.12, 7.482, 19.929], [10.177, 0.347, 22.246], [6.362, 3.845, 23.772], [3.512, 5.595, 21.764], [7.511, 2.097, 23.343], [3.552, 7.345, 23.719], [4.927, 0.347, 22.248], [6.364, 0.348, 23.772], [1.112, 3.845, 23.778], [3.487, 5.828, 19.67], [7.509, 5.595, 23.349], [2.255, 2.746, 18.258], [5.864, 4.087, 17.944], [1.114, 0.347, 23.772], [1.111, 7.348, 23.782], [6.361, 7.347, 23.775], [2.009, 8.586, 17.565], [4.766, 0.238, 20.106], [9.83, 5.658, 17.812], [4.923, 3.846, 22.247], [8.763, 9.092, 21.764], [1.78, 5.482, 18.476], [5.408, 2.194, 18.636], [0.789, 2.098, 21.959], [4.924, 7.344, 22.248], [4.293, 3.931, 20.094], [8.413, 5.618, 16.007], [9.926, 7.14, 20.109], [2.342, 0.335, 19.446], [4.614, 3.501, 16.418], [0.568, 0.249, 18.107], [1.098, 0.183, 13.846], [7.622, 8.286, 13.543], [3.175, 9.923, 14.318], [2.285, 2.938, 12.486], [5.905, 7.404, 17.373], [9.898, 9.384, 13.966], [0.675, 7.303, 18.504], [4.234, 0.882, 16.78], [7.699, 9.884, 15.097], [7.46, 3.57, 16.429], [6.116, 6.742, 13.461], [7.22, 1.05, 16.663], [5.06, 8.829, 15.475], [5.695, 2.728, 14.527], [2.209, 1.012, 11.887], [6.691, 6.247, 15.475]]}, "structure_after_r2SCAN": {"cell_angstrom": [10.5, 10.5, 29.0], "elements": "Si Si O O Si O O Si O Si Si Si O O O O Si Si O O O O Si O O O O O Si O Si O O O O O Si O Si O Si O O O O O O O O O Si O Si Si Si Si O Si O O O O O Si Si O O O O O O Si O Hf O Hf O O O O O O O O O Hf O Hf Hf O O O O O O Hf Hf O Hf Hf O O O O O O Hf Hf O Hf Hf Hf O O Hf O Hf O O Hf O Hf O O Hf Hf O Hf O O O O O O Hf O O O O Hf O Hf O O O Ca Ca O O Sn Ca O Sn O Ca O Ca O O Ca O O", "tags": "011000010001101000101101010110100101011010111000000101110001111011010101222121111121211212211212111121122221112122212222222212112221112211221111111111111111111111", "positions_angstrom": [[4.136, 7.156, 6.418], [9.16, 8.038, 13.594], [7.998, 3.343, 11.379], [8.192, 3.64, 8.736], [0.783, 10.255, 6.07], [3.46, 0.611, 9.102], [5.888, 6.121, 8.636], [3.737, 8.229, 11.618], [10.328, 5.417, 8.014], [1.398, 2.364, 6.563], [1.23, 7.497, 5.989], [4.748, 9.834, 13.959], [9.664, 7.225, 12.23], [1.045, 3.868, 6.139], [3.47, 5.396, 10.599], [9.166, 0.664, 8.935], [3.33, 0.616, 7.494], [4.938, 7.411, 9.033], [5.751, 0.561, 13.794], [4.761, 0.127, 6.955], [5.763, 4.1, 10.531], [9.305, 2.429, 17.682], [5.347, 4.935, 7.614], [2.944, 9.346, 10.845], [4.253, 4.158, 8.523], [7.472, 6.011, 11.338], [7.31, 9.97, 7.17], [1.303, 6.582, 10.012], [9.022, 6.482, 10.949], [4.71, 5.647, 6.298], [9.03, 3.636, 10.162], [0.608, 2.029, 7.944], [0.932, 1.259, 5.434], [0.997, 0.218, 9.818], [3.703, 7.352, 7.976], [1.502, 4.794, 12.168], [5.804, 9.42, 7.239], [3.259, 2.788, 14.097], [10.265, 3.234, 14.694], [8.168, 1.87, 6.789], [0.041, 1.361, 9.278], [9.794, 10.191, 6.666], [9.374, 7.181, 14.963], [3.431, 2.869, 10.794], [2.667, 7.176, 12.223], [0.265, 6.257, 5.545], [1.03, 7.616, 7.618], [5.348, 8.243, 6.171], [2.071, 10.156, 7.088], [5.714, 8.797, 8.742], [7.937, 3.423, 7.162], [10.256, 2.576, 10.299], [8.584, 0.428, 7.413], [2.499, 0.316, 10.405], [4.224, 4.077, 10.12], [2.122, 5.959, 11.259], [6.418, 3.913, 6.986], [10.377, 4.962, 6.452], [2.784, 7.264, 5.561], [4.744, 7.473, 10.619], [9.323, 4.496, 14.55], [9.688, 5.046, 10.576], [9.216, 1.992, 15.155], [0.256, 6.779, 8.783], [6.853, 4.467, 11.639], [4.782, 8.731, 12.74], [2.973, 2.084, 6.865], [9.394, 7.324, 9.564], [0.846, 8.879, 5.218], [0.831, 3.524, 15.955], [8.918, 4.305, 6.207], [8.234, 2.34, 16.418], [3.502, 0.517, 23.562], [10.122, 7.514, 22.098], [5.988, 2.265, 21.798], [8.354, 5.884, 19.444], [5.986, 5.764, 21.806], [4.574, 7.572, 20.008], [1.712, 0.783, 16.009], [7.354, 3.963, 19.45], [4.442, 9.325, 17.877], [7.384, 7.558, 19.682], [0.737, 9.263, 21.806], [9.836, 8.996, 18.012], [0.735, 5.765, 21.812], [3.189, 9.827, 16.246], [4.57, 5.839, 17.923], [2.209, 2.266, 23.19], [8.458, 2.254, 19.624], [8.751, 4.013, 23.567], [8.712, 2.27, 21.603], [0.538, 2.542, 13.463], [7.251, 5.805, 17.727], [3.464, 2.272, 21.606], [9.797, 0.608, 19.936], [10.122, 4.015, 22.095], [3.607, 2.13, 19.496], [7.162, 9.359, 17.687], [2.86, 2.564, 16.082], [8.371, 9.264, 19.366], [5.987, 9.264, 21.803], [7.308, 0.656, 19.427], [10.064, 3.902, 19.818], [3.463, 9.263, 21.61], [3.5, 4.014, 23.565], [8.709, 5.764, 21.61], [2.208, 5.763, 23.195], [5.847, 0.372, 17.975], [6.211, 4.496, 13.085], [3.284, 9.256, 19.542], [2.208, 9.263, 23.194], [0.504, 4.092, 18.028], [8.751, 0.517, 23.557], [8.749, 7.514, 23.568], [7.457, 9.263, 23.191], [2.061, 7.67, 19.754], [10.125, 0.515, 22.09], [6.31, 4.013, 23.616], [3.46, 5.764, 21.608], [7.459, 2.266, 23.187], [3.499, 7.514, 23.563], [4.875, 0.515, 22.092], [6.312, 0.516, 23.616], [1.06, 4.013, 23.622], [3.423, 6.0, 19.51], [7.457, 5.763, 23.193], [2.187, 2.924, 18.133], [5.78, 4.258, 17.822], [1.062, 0.516, 23.616], [1.059, 7.517, 23.626], [6.309, 7.515, 23.619], [1.919, 8.734, 17.359], [4.716, 0.4, 19.951], [9.775, 5.797, 17.645], [4.871, 4.014, 22.091], [8.711, 9.261, 21.608], [1.713, 5.64, 18.33], [5.366, 2.349, 18.487], [0.737, 2.266, 21.803], [4.872, 7.512, 22.092], [4.259, 4.103, 19.919], [8.35, 5.73, 15.875], [9.897, 7.286, 19.949], [2.3, 0.499, 19.278], [4.533, 3.662, 16.309], [0.515, 0.42, 17.966], [1.032, 0.264, 13.758], [7.586, 8.356, 13.416], [3.143, 10.049, 14.182], [2.236, 2.973, 12.407], [5.872, 7.57, 17.217], [9.817, 9.492, 13.845], [0.619, 7.466, 18.333], [4.165, 1.046, 16.651], [7.674, 10.097, 14.816], [7.374, 3.702, 16.298], [6.069, 6.821, 13.324], [7.137, 1.18, 16.473], [5.066, 9.044, 15.361], [5.613, 2.817, 14.45], [2.208, 1.028, 11.85], [6.653, 6.401, 15.34]]}, "run_times": ["melt and quench of 2 cells with the learned potential PET-MAD, 64 runs (162 atoms): 1,901 to 6,134 s each on 4 vCPUs (AMD EPYC, Intel Xeon).", "r²SCAN relaxation, 128 runs (162 atoms): 123 to 1,045 s each on 16 vCPUs (AMD EPYC, Intel Xeon).", "HSE06 single point, 4 runs (162 atoms): 644 to 1,051 s each on 16 vCPUs (Intel Xeon)."]}